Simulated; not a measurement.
{"formula": "Mn2P2O7", "space_group": "C2/m", "property": "relaxed structure and ground state", "method": {"name": "B3LYP", "program": "dft", "in_general": "The crystal is relaxed with density functional theory in a plane-wave PAW code, using B3LYP, a hybrid functional that was fitted to molecules, with a fifth of exact exchange, with spin. DFT starts from a learned potential's guess (PET-MAD or PET-OMat) where that lies near the starting structure, and from the starting structure too where the guess goes far. A few collinear magnetic orders are tried wherever a moment survives, and the relaxation keeps the starting symmetry unless such an order lowers it. All this is at 0 K, for perfectly ordered crystals, without zero-point energy, spin–orbit coupling, a Hubbard U or long-range dispersion forces. Here r²SCAN relaxes each crystal first and searches its magnetic orders. B3LYP then relaxes it again on a coarser k-mesh, and its energy is corrected to the usual mesh by the change that r²SCAN shows between the two. In HSE06, where we tested it, that leaves an error of about 2 meV per atom in an insulator, and up to 20 in a metal. Where both functionals give a crystal no moments and a gap of over 0.15 eV, and r²SCAN shows that the coarser mesh displaces its structure, that is corrected in the same way."}, "values": {"volume_Å3_per_atom": 11.8, "density_g_per_cm3": 3.63, "formation_energy_eV_per_atom": -2.375, "band_gap_eV": 5.49, "least_direct_gap_eV": 5.5, "magnetic_order": "antiferromagnetic", "net_spin_moment_μB_per_formula_unit": 0.0, "largest_atomic_spin_moment_μB": 4.26}, "structure": {"cell": {"a": 6.701, "b": 8.646, "c": 4.603, "beta": 103.24}, "sites": [["Mn", "4g", 0, 0.3102, 0], ["P", "4i", 0.2139, 0, 0.4079], ["O", "2c", 0, 0, 0.5], ["O", "4i", 0.372, 0, 0.7045], ["O", "8j", 0.2221, 0.1462, 0.2258]], "relaxed_in": "B3LYP", "starting_structure": "a calculated one from the Materials Project", "before_relaxation": {"space_group": "C2/m", "cell": {"a": 6.617, "b": 8.546, "c": 4.537, "beta": 102.53}, "sites": [["Mn", "4g", 0, 0.3089, 0], ["P", "4i", 0.2167, 0, 0.4089], ["O", "2c", 0, 0, 0.5], ["O", "4i", 0.3733, 0, 0.7079], ["O", "8j", 0.2259, 0.1477, 0.2252]]}}, "notes_on_the_results": {"notes": ["Relaxed Mn₂P₂O₇: space group C2/m, 11 atoms in the primitive cell, 11.80 Å³ per atom, 3.63 g/cm³", "Neighbours: Mn has 6 O (2 at 2.14, 2 at 2.18 and 2 at 2.36 Å). P has 4 O (3 at 1.52 and 1 at 1.59 Å). O1 has 2 P at 1.59 Å (180° apart). O2 has 1 P at 1.52 Å and 2 Mn at 2.18 Å. O3 has 1 P at 1.52 Å and 2 Mn at 2.14 and 2.36 Å. The shortest Mn–Mn distance is 3.28 Å.", "Formation energy: −2.375 eV per atom, from antiferromagnetic δ-Mn (space group Im-3m, not its usual form), black P (space group Cmce; measured enthalpies start from red P or else from white P, which lies higher) and O₂ molecules.", "Magnetism: antiferromagnetic, with no net moment. Spins are opposed in all of the Mn–Mn pairs at 3.28 Å and in none at 3.51 Å. The spins form alternating (011) layers, 2.0 Å apart. The moments within atomic spheres, whose radii are about 0.4 of each atom's shortest bond and so grow with it, are Mn ±4.26, O3 ±0.04 μB. r²SCAN searched the magnetic orders from 12 collinear starts, and its best with opposed spins was then relaxed in B3LYP, as were parallel spins. In B3LYP it lies 5.0 meV per Mn below them. In r²SCAN itself, the best order with opposed spins lies 5.0 meV per Mn below parallel spins.", "r²SCAN had relaxed the crystal to 11.46 Å³ per atom.", "Band gap (B3LYP): 5.49 eV, indirect. The least direct gap is 5.50 eV. That is in the zone of the magnetic cell, which is twice as large as the crystal's primitive cell and folds its bands. On this structure r²SCAN's gap is 3.65 eV, and direct."]}, "run_times": {"this_calculation": ["r²SCAN single point, 12 runs (spin-polarised): from 5 s (11 atoms, 48 k-points, light settings) to 12 s (11 atoms, 80 k-points) on 4 vCPUs (Intel Xeon), summing to 1.8 min.", "r²SCAN single point, 8 runs (spin-polarised): from 6 s (22 atoms, 32 k-points, light settings) to 18 s (22 atoms, 144 k-points) on 16 vCPUs, summing to 74 s.", "r²SCAN relaxation (11 atoms, 80 k-points, spin-polarised, 6 steps): 6 s on 16 vCPUs (AMD EPYC).", "B3LYP single point, 2 runs (spin-polarised): 20 s (11 atoms, 24 k-points) and 23 s (22 atoms, 12 k-points) on 16 vCPUs (Intel Xeon).", "PBEsol+U single point, 2 runs (spin-polarised): 5 s (11 atoms, 24 k-points) and 8 s (22 atoms, 12 k-points) on 4 vCPUs (Intel Xeon).", "B3LYP single point, 2 runs (spin-polarised): 48 s (11 atoms, 24 k-points) and 83 s (22 atoms, 12 k-points) on 16 vCPUs (Intel Xeon).", "B3LYP relaxation, 2 runs (spin-polarised): 23 s (11 atoms, 24 k-points, 6 steps) and 87 s (22 atoms, 12 k-points, 7 steps) on 16 vCPUs.", "r²SCAN single point with band energies, 2 runs (22 atoms, 144 k-points, spin-polarised): 27 s (bands at 85 k-points) and 27 s (bands at 21 k-points) on 16 vCPUs (Intel Xeon).", "B3LYP single point with band energies (22 atoms, 24 k-points, bands at 3 k-points, spin-polarised): 29 s on 16 vCPUs (AMD EPYC).", "Together these used 2.1 vCPU-hours."]}}